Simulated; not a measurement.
{"molecule": "Mo(OAc)2", "what": "How bis(acetato)molybdenum ionises, takes up an electron and breaks into ions, in the gas", "formula": "C4H6MoO4", "ligands": {"OAc": "acetato"}, "about": "Each species is calculated as one molecule in vacuum, in its lowest form found. Molecules are chosen to fill series, and some have never been made.", "series": ["The ions of M(OAc)2, in the gas", "The ions of MoX2, in the gas", "The ions of Mo(OAc)ₙ, in the gas", "Ions by the loss of OAc from M(OAc)2, in the gas", "Ions by the loss of X from MoX2, in the gas", "Ions by the loss of OAc from Mo(OAc)ₙ, in the gas"], "method": {"program": "PySCF 2.15.1, with density fitting. Our own code converges most of its orbitals, by direct minimisation, moves the atoms, and does some of its sums in a faster order.", "structures": "Relaxed in ωB97X-D3(BJ) and def2-TZVP (def2-SVP on C and H past 12 atoms), with core potentials beyond Kr, and with diffuse s and p functions for an anion. Differences of its forces gave the harmonic vibrations. Hirshfeld's charges and spins rest on spherical, spin-restricted Hartree–Fock atoms in their ground configurations, with fractional fillings.", "search": "A neutral's shapes, conformers and spins were searched with the learned potential OrbMol-v2, and then with DFT. Each ion was relaxed in its likely spins, first in def2-SVP, from the neutral's structure, from forms that the potential proposed and, with up to 8 atoms, from stretched and bent ones. It's the lowest form that any start reached, even if its bonds changed. Other isomers weren't searched for, and may lie lower.", "energies": "Differences of single points on those structures, with all electrons and scalar relativity (X2C), in x2c-TZVPPall with diffuse s, p and d functions (on H, x2c-TZVPall with a diffuse s). Each electronic state is the lowest found in ωB97X-D3(BJ), and the other methods start from it. Open shells are unrestricted, and so is a singlet where that was found to lower it. The main method is ωB97M-V, whose VV10 term is added after convergence, and B2GP-PLYP is a double hybrid. Each species has the spin that is lowest in ωB97M-V, unless all three other functionals put another lower. PBE0, and r²SCAN more so, tend to spread a hole or an extra electron too widely, which makes such ions too stable. An anion counts only if it holds its electron, in ωB97M-V and at its own structure, since the energy of one that doesn't depends on the basis.", "shared_terms": "Every method's value includes the same spin–orbit shift, from two-component X2C with Boettger's screening, in a split-valence basis, with 30% exact and 70% non-collinear Slater exchange, whose spin part is scaled where a transition metal's spin would otherwise change. In tests that scaling itself lowered a state by up to 0.14 eV (2% of an ionisation energy), and which states had it isn't recorded. The shift can also miss much of a degenerate level's lowering, which matters most in small radicals of heavy metals. Adiabatic values and thresholds are for 0 K, with the same unscaled zero-point energies. Vertical ones have none. An affinity is positive where the anion lies below the neutral.", "neutrals_whose_search_was_refined_in_PBE0-D3(BJ)_in_dft": ["OAc"]}, "checks_against_measurements": ["On 24 measured vertical ionisation energies of transition metals' compounds (d⁰ and d¹⁰ halides and oxides, metallocenes and two carbonyls), ωB97M-V is off by a mean of 0.22 eV (2.3%), which passes the limit of 5% that was set beforehand, as do its trends. It had no case like this one, so this counts as unchecked.", "On 23 measured adiabatic ionisation energies of transition metals' compounds (small oxides, carbonyls, Cp compounds and three monofluorides), ωB97M-V is off by a mean of 0.22 eV (2.9%), which passes the limit of 5% that was set beforehand, as do its trends. It had no case like this one, so this counts as unchecked.", "On 36 measured adiabatic electron affinities of transition metals' compounds (mostly oxides and carbonyls, with only two halides), ωB97M-V is off by a mean of 0.20 eV (9.8%), which passes the limit of 12% that was set beforehand, as do its trends. It had no case like this one, so this counts as unchecked.", "On 14 measured vertical detachment energies (two thirds of them of metal halides' closed-shell anions), ωB97M-V is off by a mean of 0.13 eV (2.7%), but that is too few to judge. It gave no value for 1 more. Its mean signed error is -2.0%, and its largest is 0.22 eV. Its differences between related molecules are 17% off, and 5 of the 5 that are clearly not zero have the right sign. The other methods' mean errors are PBE0-D3(BJ) 11.1% on 14, r²SCAN-D4 15.0% on 14, B2GP-PLYP-D3(BJ) 5.4% on 14, CCSD(T) 1.2% on 14.", "On 16 measured thresholds of dissociative ionisation (of halomethanes, three hydrides and three carbonyls), ωB97M-V is off by a mean of 0.25 eV (2.1%), which passes the limit of 3% that was set beforehand, as do its trends. It had no case like this one, so this counts as unchecked.", "Vertical affinities and the other thresholds have no check of their own."], "check_of_the_search": "120 of these molecules, of up to 25 atoms, were drawn at random and calculated again from other starts, with twice the search. Of 63 main-group ones, 59 kept their ionisation energies and adiabatic affinity within 0.05 eV (about 0.5% of an ionisation energy), and in 1 a value changed by over 0.2 eV or only one search found the ion. Of 57 with a transition metal, 54 kept their ionisation energies and adiabatic affinity within 0.05 eV (about 0.5% of an ionisation energy), and in none a value changed by over 0.2 eV or only one search found the ion.", "check_in_a_second_code": "Psi4 1.11 repeated ωB97M-V's single points for 56 small molecules drawn at random, from its own first guess and with no search for the electronic state. Of 99 adiabatic ionisation energies and affinities, 88 agree within 0.02 eV (about 0.2% of an ionisation energy, or 1% of an affinity), and 9 differ by over 0.1 eV. In 8 of those Psi4's total energies are the higher, as they would be if it stopped in a higher state. The median difference is 0.3 meV. ", "doubts": ["Some of these results are doubtful; see the notes after them."], "ionisation": {"vertical_ionisation_energy": {"eV": {"ωB97M-V": 7.96, "PBE0-D3(BJ)": 8.04, "r²SCAN-D4": 8.07, "B2GP-PLYP-D3(BJ)": 8.07}, "agreement": "They agree on its sign, and span 0.11 eV (1% of ωB97M-V's).", "of_which_eV": {"spin–orbit": -0.02}}, "adiabatic_ionisation_energy": {"eV": {"ωB97M-V": 7.28, "PBE0-D3(BJ)": 7.23, "r²SCAN-D4": 7.13, "B2GP-PLYP-D3(BJ)": 7.29}, "agreement": "They agree on its sign, and span 0.16 eV (2% of ωB97M-V's).", "of_which_eV": {"zero-point": 0.0, "spin–orbit": 0.0}}, "the_ion's_relaxation_from_the_neutral's_structure_in_ωB97M-V_eV": -0.69, "the_orbital_that_is_emptied_in_ωB97M-V": {"percent_on": {"Mo 4d": 73, "Mo 5s": 16, "O 2p": 6}, "rms_radius_Å": 1.4, "without_that_electron_it_is_a": "quartet"}}, "attachment": {"vertical_electron_affinity": {"eV": {"ωB97M-V": 0.22, "PBE0-D3(BJ)": 0.12, "r²SCAN-D4": 0.19, "B2GP-PLYP-D3(BJ)": 0.01}, "agreement": "They leave its sign open, as one is within 0.05 eV of zero, and span 0.21 eV (95% of ωB97M-V's).", "of_which_eV": {"spin–orbit": 0.0}}, "adiabatic_electron_affinity": {"eV": {"ωB97M-V": 0.24, "PBE0-D3(BJ)": 0.33, "r²SCAN-D4": 0.34, "B2GP-PLYP-D3(BJ)": 0.27}, "agreement": "They agree on its sign, and span 0.10 eV (42% of ωB97M-V's).", "of_which_eV": {"zero-point": 0.07, "spin–orbit": 0.0}}, "anion's_vertical_detachment_energy": {"eV": {"ωB97M-V": 2.21, "PBE0-D3(BJ)": 2.37, "r²SCAN-D4": 2.47, "B2GP-PLYP-D3(BJ)": 2.3}, "agreement": "They agree on its sign, and span 0.26 eV (12% of ωB97M-V's).", "of_which_eV": {"spin–orbit": -0.01}}, "the_ion's_relaxation_from_the_neutral's_structure_in_ωB97M-V_eV": 0.04, "the_extra_electron's_orbital_in_the_relaxed_anion_in_ωB97M-V": {"percent_on": {"Mo 5s": 47, "Mo 4d": 42, "O 2p": 6, "beyond the free atoms' filled and partly filled shells": 5}, "rms_radius_Å": 1.8, "without_that_electron_it_is_a": "quintet"}}, "breaking": {"a_threshold_is": "The least energy that an electron has to bring, for two parts at rest in their lowest forms. An ion can appear later than that, since no barrier or rate of breaking is calculated, and attachment happens only at the molecule's resonances, which aren't calculated either. A negative threshold means that the step gives out energy. To break a bond into neutrals or an ion pair, an electron usually has to excite the molecule first, which can take several eV more than the energy given. Only the breaks that are listed were calculated, and another, such as one within a ligand or the loss of H2 or HX, may need less.", "breaks": [{"parts": [{"species": "Mo(OAc)", "name": "(acetato)molybdenum", "spins": {"Mo(OAc)": "sextet"}, "notes": ["Its ions weren't calculated here."]}, {"species": "OAc", "name": "the neutral radical of the acetato ligand", "spins": {"OAc": "doublet", "OAc⁺": "singlet", "OAc⁻": "singlet"}, "in_ωB97M-V_eV": {"adiabatic ionisation energy, to OAc⁺ (rearranged)": 7.61, "adiabatic electron affinity": 3.23}, "notes": ["OAc⁺ has 1 stretched or broken C–C bond (2.47 Å) and 1 new C–O contact at a bonding distance (1.56 Å).", "In the search's def2-SVP, the lowest form with the neutral's bonds is a triplet 3.3 eV higher, which may not be a minimum."]}], "thresholds": [{"bond dissociation energy at 0 K": "Mo(OAc)2 → Mo(OAc) + OAc", "eV": {"ωB97M-V": 5.53, "PBE0-D3(BJ)": 5.27, "r²SCAN-D4": 5.1, "B2GP-PLYP-D3(BJ)": 5.54}, "agreement": "They agree on its sign, and span 0.44 eV (8% of ωB97M-V's).", "of_which_eV": {"zero-point": -0.14, "spin–orbit": 0.0}}, {"dissociative ionisation": "e⁻ + Mo(OAc)2 → Mo(OAc) + OAc⁺ (rearranged) + 2 e⁻", "eV": {"ωB97M-V": 13.14, "PBE0-D3(BJ)": 13.15, "r²SCAN-D4": 13.11, "B2GP-PLYP-D3(BJ)": 13.16}, "agreement": "They agree on its sign, and span 0.05 eV (0% of ωB97M-V's).", "of_which_eV": {"zero-point": -0.04, "spin–orbit": 0.0}, "dissociation_energy_of_Mo(OAc)2⁺_into_these_in_ωB97M-V_eV": 5.86}, {"dissociative attachment": "e⁻ + Mo(OAc)2 → Mo(OAc) + OAc⁻", "eV": {"ωB97M-V": 2.3, "PBE0-D3(BJ)": 2.26, "r²SCAN-D4": 2.23, "B2GP-PLYP-D3(BJ)": 2.37}, "agreement": "They agree on its sign, and span 0.14 eV (6% of ωB97M-V's).", "of_which_eV": {"zero-point": -0.11, "spin–orbit": 0.0}, "dissociation_energy_of_Mo(OAc)2⁻_into_these_in_ωB97M-V_eV": 2.54}]}], "notes": ["Some or all of the channels that give an ion of Mo(OAc) are missing here, and they may need much less than those given."]}, "structures": [{"species": "Mo(OAc)2", "spin": "quintet", "⟨S²⟩_in_ωB97M-V": 6.01, "spins_relaxed": ["singlet", "triplet", "quintet"], "starts_relaxed": {"by the learned potential": 46, "by DFT": 3}, "in_ωB97X-D3(BJ)": {"parts": [{"part": "Mo", "count": 1, "Hirshfeld_charge_e": 0.55, "Hirshfeld_spin": 3.69}, {"part": "OAc", "count": 2, "distances_Å": {"Mo–O": [2.157, 2.157]}, "Hirshfeld_charge_e": -0.27, "Hirshfeld_spin": 0.15}], "angles_degrees": {"O–Mo–O": [61, 119, 180]}, "zero_point_energy_eV": 2.815, "atoms_Å": "Mo 0.000 0.000 0.000; O -1.480 -1.528 -0.359; C -1.343 -1.389 -1.618; C -2.171 -2.187 -2.582; O -0.500 -0.528 -2.031; H -3.083 -1.612 -2.808; H -2.466 -3.143 -2.132; H -1.621 -2.341 -3.519; O 1.480 1.528 0.359; C 1.343 1.389 1.619; C 2.170 2.187 2.583; O 0.499 0.528 2.031; H 3.078 1.607 2.817; H 1.616 2.349 3.516; H 2.473 3.139 2.130"}}, {"species": "Mo(OAc)2⁺", "spin": "quartet", "⟨S²⟩_in_ωB97M-V": 3.76, "spins_relaxed": ["doublet", "quartet", "sextet"], "starts_relaxed": {"by the learned potential": 44, "by DFT": 6}, "in_ωB97X-D3(BJ)": {"parts": [{"part": "Mo", "count": 1, "Hirshfeld_charge_e": 0.95, "Hirshfeld_spin": 2.73}, {"part": "OAc", "count": 2, "distances_Å": {"Mo–O": [1.998, 2.093]}, "Hirshfeld_charge_e": 0.02, "Hirshfeld_spin": 0.14}], "angles_degrees": {"O–Mo–O": [64, 112, 118, 119, 177]}, "zero_point_energy_eV": 2.811, "atoms_Å": "Mo 0.000 0.000 0.000; O 0.199 -1.823 -0.792; C -1.057 -1.892 -1.132; C -1.627 -3.085 -1.793; O -1.729 -0.856 -0.811; H -0.868 -3.575 -2.418; H -2.520 -2.810 -2.369; H -1.925 -3.789 -0.997; O 1.709 0.948 0.745; C 1.353 0.643 1.932; C 2.133 0.972 3.144; O 0.236 -0.026 1.984; H 2.911 0.197 3.254; H 1.490 0.957 4.034; H 2.635 1.940 3.015"}}, {"species": "Mo(OAc)2⁻", "spin": "sextet", "⟨S²⟩_in_ωB97M-V": 8.76, "spins_relaxed": ["doublet", "quartet", "sextet"], "electronic_energies_of_other_low_spins_over_this_one_eV": {"quartet": {"ωB97M-V": -0.11, "PBE0-D3(BJ)": 0.15, "r²SCAN-D4": 0.1, "B2GP-PLYP-D3(BJ)": 0.17}, "doublet": {"ωB97M-V": 0.62, "PBE0-D3(BJ)": 0.72, "r²SCAN-D4": 0.56, "B2GP-PLYP-D3(BJ)": 0.58, "note": "This is a mixture of spins (⟨S²⟩ is 1.55 in ωB97M-V), so the pure doublet's gap may differ much."}}, "starts_relaxed": {"by the learned potential": 60, "by DFT": 6}, "in_ωB97X-D3(BJ)": {"parts": [{"part": "Mo", "count": 1, "Hirshfeld_charge_e": 0.18, "Hirshfeld_spin": 4.66}, {"part": "OAc", "count": 2, "distances_Å": {"Mo–O": [2.154, 2.956]}, "Hirshfeld_charge_e": -0.59, "Hirshfeld_spin": 0.17}], "angles_degrees": {"O–Mo–O": [49, 109, 128, 129, 177]}, "zero_point_energy_eV": 2.747, "atoms_Å": "Mo 0.000 0.000 0.000; O -2.889 0.042 -0.625; C -2.338 -0.370 -1.656; C -3.166 -0.709 -2.893; O -1.071 -0.546 -1.787; H -2.977 -1.752 -3.190; H -4.238 -0.563 -2.699; H -2.849 -0.067 -3.731; O 0.845 2.684 0.886; C 1.175 1.920 1.805; C 1.835 2.471 3.067; O 0.997 0.647 1.797; H 2.045 3.545 2.963; H 1.162 2.311 3.925; H 2.766 1.921 3.273"}}], "notes_on_the_results": {"doubts": ["The methods disagree on the spin of Mo(OAc)2⁻: the quartet is lower in ωB97M-V, by up to 0.11 eV. The relaxed Mo(OAc)2⁻ is taken as the sextet in every method.", "In the reference determinant of B2GP-PLYP-D3(BJ), Mo(OAc)2⁻ at the neutral's structure is a mixture of spins (⟨S²⟩ is 4.54, against 3.75 for a pure quartet), which makes B2GP-PLYP-D3(BJ) less sure."]}, "run_times": ["search over shapes, conformers and spins, with the learned potential OrbMol-v2, 2 runs (8 to 15 atoms): 35 to 53 s each on 4 vCPUs (AMD EPYC).", "ωB97X-D3(BJ) relaxations of a neutral species, with its vibrations, and its single points in four functionals and with spin–orbit coupling, and its ions at that structure, its Hartree–Fock orbitals and its dipole in small fields, in PySCF (15 atoms): 1,685 s on 8 vCPUs (Intel Xeon).", "search over the ions' shapes, conformers and spins, with the learned potential OrbMol-v2, 2 runs (7 to 15 atoms): 53 to 117 s each on 4 vCPUs (AMD EPYC).", "ωB97X-D3(BJ) relaxations of a cation, with its vibrations, and its single points in four functionals and with spin–orbit coupling, in PySCF (15 atoms): 2,360 s on 8 vCPUs (Intel Xeon).", "ωB97X-D3(BJ) relaxations of an anion, with its vibrations, and its single points in four functionals and with spin–orbit coupling, in PySCF (15 atoms): 2,256 s on 8 vCPUs (Intel Xeon).", "ωB97X-D3(BJ) relaxations of a neutral species, with its vibrations, and its single points in four functionals and with spin–orbit coupling, in PySCF (8 atoms): 1,026 s on 4 vCPUs (AMD EPYC).", "ωB97X-D3(BJ) relaxations of a neutral species, with its vibrations, and its single points in four functionals and with spin–orbit coupling, and its ions at that structure, its Hartree–Fock orbitals and its dipole in small fields, in PySCF (7 atoms): 346 s on 4 vCPUs (AMD EPYC).", "ωB97X-D3(BJ) relaxations of a cation, with its vibrations, and its single points in four functionals and with spin–orbit coupling, in PySCF (7 atoms): 206 s on 4 vCPUs (AMD EPYC).", "ωB97X-D3(BJ) relaxations of an anion, with its vibrations, and its single points in four functionals and with spin–orbit coupling, in PySCF (7 atoms): 265 s on 4 vCPUs (AMD EPYC)."]}